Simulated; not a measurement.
{"formula": "AgNiCo4S8", "space_group": "F-43m", "property": "band gap", "method": {"name": "HSE06, without phonons or spin–orbit coupling", "program": "dft", "known_error": "In our tests HSE06 left no gap in two magnets that are measured to have one of about 1 eV or more."}, "notes": ["The calculation keeps the crystal's symmetry, so it could miss a gap that needs orbitals or charges to order, or atoms to pair.", "The remaining notes are on the crystal's structure and ground state.", "Without a U, r²SCAN can turn an insulating sulfide or selenide with moments into a metal, as r²SCAN did GaV₄S₈ in our tests, though most such metals had no gap in HSE06 either.", "r²SCAN can give a metal moments that are too large, or that the real one lacks, and can choose the wrong order."], "structure": {"cell": {"a": 9.554}, "sites": [["Ag", "4a", 0, 0, 0], ["Ni", "4c", 0.25, 0.25, 0.25], ["Co", "16e", 0.6261, 0.6261, 0.6261], ["S", "16e", 0.3856, 0.3856, 0.3856], ["S", "16e", 0.8567, 0.8567, 0.8567]], "relaxed_in": "r²SCAN", "starting_structure": "a calculated one, made by putting other elements into a structure from the Materials Project or the Crystallography Open Database and relaxing it with the learned potential PET-OMat"}, "values": {"band_gap_eV": 0.0}, "ground_state": {"method": "r²SCAN", "program": "dft", "energy_above_hull_meV_per_atom": 29, "band_gap_eV": 0.0, "magnetic_order": "antiferromagnetic"}, "run_times": {"this_property": ["HSE06 single point with band energies, 2 runs (28 atoms, 32 k-points, bands at 4 k-points, spin-polarised): 3.5 to 4.5 min each on 32 vCPUs (AMD EPYC).", "PBEsol+U single point, 2 runs (28 atoms, 16 k-points, spin-polarised): 17 to 23 s each on 4 vCPUs (AMD EPYC).", "PBEsol+U search for the lowest filling of the orbitals (28 atoms, 16 k-points, spin-polarised, light settings): 5.2 min on 4 vCPUs (AMD EPYC).", "Together these used 4.7 vCPU-hours."]}}